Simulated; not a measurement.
{"formula": "Pb2MnI6", "space_group": "P-31m", "property": "band gap", "method": {"name": "HSE06, without phonons or spin–orbit coupling, but for the values that name the coupling", "program": "dft", "known_error": "In our tests on 44 magnetic insulators of 3d metals, HSE06 missed the measured gap, mostly an edge of absorption, by 0.7 eV on average, and was usually too wide."}, "notes": ["Whether the gap is direct is judged in the zone of the magnetic cell, which is twice as large as the crystal's primitive cell and folds its bands.", "Excitations within a partly filled d shell can absorb light far below this gap.", "That is with the moments along c, and is only an estimate, since a magnet's band edges may be other states in the two methods.", "The remaining notes are on the crystal's structure and ground state.", "r²SCAN+U+rVV10 can choose the wrong magnetic order, or give one to a crystal that really has none."], "caution": "The crystal's structure or ground state is in some doubt; see the notes after the results.", "values": {"band_gap_eV": 3.24, "gap_type": "direct", "least_direct_gap_eV": 3.24, "band_gap_with_spin_orbit_eV": 2.54, "sizes_of_the_largest_moments_within_atomic_spheres_μB": {"Mn": 4.65}}, "structure": {"cell": {"a": 7.722, "c": 6.983}, "sites": [["Pb", "2c", "1/3", "2/3", 0], ["Mn", "1a", 0, 0, 0], ["I", "6k", 0.3059, 0, 0.254]], "relaxed_in": "r²SCAN+U+rVV10 (U = 1.7 eV on Mn)", "starting_structure": "a guess, made by putting other elements into another crystal's structure, and relaxing or resizing it with learned potentials"}, "ground_state": {"method": "r²SCAN+U+rVV10", "program": "dft", "energy_above_hull_meV_per_atom": 13, "band_gap_eV": 2.87, "band_gap_with_spin_orbit_eV": 2.17, "magnetic_order": "antiferromagnetic", "kind_of_order_is_decided_in_this_method": false}, "notes_on_the_results": {"notes": ["The gap with spin–orbit coupling is HSE06's, less the 0.70 eV that the coupling takes from the gap in r²SCAN+U+rVV10 on this structure.", "The remaining notes are on the crystal's structure and ground state.", "The magnetic order is undecided, since the lowest states are too close to rank with confidence.", "The ground state's band edges weren't searched for again with spin–orbit coupling, so its gap with that may be too wide."]}, "run_times": {"this_property": ["HSE06 single point with band energies (18 atoms, 12 k-points, bands at 4 k-points, spin-polarised): 97 s on 32 vCPUs (Intel Xeon).", "PBEsol+U single point (18 atoms, 2×2×2 k-mesh, spin-polarised): 17 s on 4 vCPUs (Intel Xeon).", "HSE06 single point (18 atoms, 12 k-points, spin-polarised): 56 s on 16 vCPUs (Intel Xeon).", "Together these used 68 vCPU-minutes."]}}